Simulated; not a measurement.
{"formula": "Bi2MgSe4", "space_group": "R-3m", "property": "point defect", "of": {"defect": "F on Se's site", "site": ["Se", "6c", 0, 0, 0.2958]}, "method": {"name": "HSE06 supercell at one k-point, with the atoms held where r²SCAN+rVV10 left them after a search in PBEsol, and corrected for its size", "program": "VASP 6.6.1, with our DFT code for the band gap and the permittivities, and pydefect 0.10.1 for the correction"}, "notes": ["Charges from +1 to −3 were calculated, in a supercell of 49 atoms whose images lie 10.8 Å apart. There, at one mean-value k-point, away from Γ, VASP relaxed 22 defect structures with PBEsol, and then, with r²SCAN+rVV10, the best at each charge that the defect held. A relaxation stops, often at its first step in the second functional, once it is predicted to gain under 4 meV more in the first or 8 meV in the second, and that gain is counted. One that runs out of steps may have up to 50 meV left. The size correction (after Kumagai and Oba) uses a static permittivity of 14 to 53 by axis. Of two sites it is on the one that is lowest at a charge of +1, by 0.17 eV in PBEsol. Its other charges were started only there, and on another site its levels may differ.", "Only the nearest neighbours are listed, so longer bonds may be left out.", "The remaining notes are on the crystal's structure and ground state.", "The ground state's two gaps alone don't show whether spin–orbit coupling has inverted the bands.", "Without spin–orbit coupling, the gap in r²SCAN+rVV10 of a compound of Pb, Bi or Po can be far wider than the real one, as it is in PbTe and Bi₂Te₃.", "With spin–orbit coupling a gap in r²SCAN+rVV10 is usually too narrow, unless the bands are inverted, so it needn't be nearer the real one than the gap without."], "caution": "Some of these results are doubtful; see the notes after them.", "values": {"host_band_gap_eV": 1.2}, "structure": {"cell": {"a": 4.072, "c": 39.001}, "sites": [["Mg", "3a", 0, 0, 0], ["Bi", "6c", 0, 0, 0.4226], ["Se", "6c", 0, 0, 0.1296], ["Se", "6c", 0, 0, 0.2958]], "relaxed_in": "r²SCAN+rVV10", "starting_structure": "a guess, made by putting other elements into a known structure and scaling its cell"}, "ground_state": {"method": "r²SCAN+rVV10", "program": "our DFT code", "energy_above_hull_meV_per_atom": 12, "magnetic_order": "none"}, "notes_on_the_results": {"notes": ["VASP then ran HSE06 on four of the defect's structures and on the perfect cell, with the atoms held. Those are the states that were stable in r²SCAN or might become so, and the hybrid hasn't tested any other charge. The valence-band top is the perfect cell's highest level, moved by r²SCAN's step from its k-point to the true top, and the gap of 1.2 eV is HSE06's by our DFT code. These values leave out spin–orbit coupling, which narrows the ground state's gap by 0.65 eV.", "As the Fermi level rises through the gap, the defect's charge seems to go from +1 to −1. (+1/−1) isn't settled: at a charge of 0, the search for a trapped electron found only one that has at most a quarter of its orbital on any one atom, and whose depth this method can't give. Such a carrier can still be a small polaron that one atom shares with its neighbours. By r²SCAN or r²SCAN+rVV10, with the self-interaction taken out, most that we examined had over two thirds of their orbital on seven atoms. Whatever that state's energy, the charges +1 and −1 cross 0.96 eV above the valence-band top and 0.24 eV below the conduction-band bottom, so the donor level is at least that deep. The charge of −1 may not be stable at all, since the state at a charge of 0 may lie lower.", "Counting from the valence-band top, the study from r²SCAN+rVV10's energies, in the same gap, has (+1/−1) unsettled at 0.88 eV.", "At a charge of +1, it has 2 Mg at 2.02 Å and 1 Bi at 3.02 Å, where Se had 3 Mg at 2.77 Å and 3 Bi at 3.10 Å (of which 1 Mg is now 3.42 Å away and 2 Bi are now 3.77 Å away), and lies 0.8 Å off the site. At a charge of −1, it has 3 Mg at 2.13 to 2.17 Å, where Se had 3 Mg at 2.77 Å and 3 Bi at 3.10 Å (of which 3 Bi are now 3.58 to 3.67 Å away), and lies 0.9 Å off the site."], "on_the_method": {"known_error": "Twenty donors' levels were 0.13 eV from measured ones on average, but the eight deeper than 0.1 eV were 0.3 off and the worst 1.2."}}, "run_times": {"this_property": ["Our DFT code, r²SCAN single point, 2 runs (7 atoms): 7 s (64 k-points) and 13 s (256 k-points) on 4 vCPUs (AMD EPYC).", "Our DFT code, r²SCAN single point with band energies, 2 runs (7 atoms, 64 k-points): 6 s (bands at 3 k-points) and 12 s (bands at 48 k-points) on 4 vCPUs (AMD EPYC).", "Our DFT code, HSE06 single point with band energies (7 atoms, 100 k-points, bands at 3 k-points): 56 s on 16 vCPUs (AMD EPYC).", "Our DFT code, r²SCAN single point with band energies (7 atoms, 98 k-points, bands at 4 k-points): 7 s on 4 vCPUs (AMD EPYC).", "Our DFT code, r²SCAN DFPT Γ-point phonons, permittivity and Born charges with their ground state (7 atoms, 128 k-points, 432-point k-mesh for the density and further k-points of its own for the field's response): 67 s on 16 vCPUs (AMD EPYC).", "pydefect, finite-size charge corrections, 36 runs: 2 to 3 s each on 4 vCPUs, summing to 87 s.", "Its runs, timed or not, include those on the perfect crystal, and the semilocal search for the defect's structures."]}}